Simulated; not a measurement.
{"material": "Ag(111) on TiO₂(101) (anatase structure)", "family": "metal films on oxides and halides", "design": {"metal": "Ag(111)", "substrate": "anatase(101)"}, "interface": "Ag(111) on TiO₂(101) (anatase structure)", "metal_structure": "fcc", "model": "A clean film on a clean face, at 0 K. It is strained to a common cell with at least six of its atoms to a layer, and never to a smaller one or a multiple of that, even where the two lattices match, so it usually meets the face at many different sites. The work of adhesion is the work to part them, or twice the metal's surface energy if that is less. The contact angle follows from it by the Young–Dupré equation.", "method": "r²SCAN+rVV10 with PAW at 450 eV, in the DFT code. The learned potential PET-MAD searched for the face's reconstruction and the film's placing, and DFT relaxed the lowest that it found, with the ceramic's lower half held and the film's outer layers rigid. There is no dipole correction. Each material's crystal and surface energy, and an insulator's band edges, were calculated once beforehand, and aren't among this design's timed runs.", "check_against_measurements": {"summary": "The work of adhesion was compared with published wetting, mostly read at second hand (Harding 1970, Ogino 1973, Li 1992, Gladkikh 2015, and others). Nearly all is of liquid drops, whose works were divided by 0.78, the median ratio of the liquids' measured tensions to the calculated surface energies. On 46 pairs, changes were 0.73 J/m² off, against 0.84 for predicting none, but changes of substrate alone were no better than predicting none, and Fe, Co and Ni on silica came out about 1 J/m² too low. So the least change is supported only for a change of metal. A single contact angle, fitted to all pairs, does better, at 0.60. Pairs that reacted in the laboratory were left out, though some are allowed here, such as Ti on MgO. The angle was not scored, and the height and the barrier are unchecked. Three pairs that were found later, on Y₂O₃ and BaTiO₃, were missed by 0.4 to 0.6 J/m², and leave those figures nearly as they are. Only 16 of the listed crystals were compared, so the rest are unchecked, as are films of Sb, Bi and compounds.", "properties": {"work of adhesion": {"bar": "missed, with an error in a change of 0.73 J/m² where at most 0.45 was allowed, and 73% of signs right where 80% were needed", "least_change_taken_as_resolved": "0.8 J/m²"}}, "failed": {"a work of adhesion's change between two substrates": "an error in a change of 0.68 J/m², against a bar of 0.45 and 0.60 for predicting no change"}}, "warnings": ["A barrier below about 1 eV may be no barrier at all, since r²SCAN's Fermi level stops near its own conduction edge, which lies up to 0.8 eV below HSE06's.", "There is no Hubbard U, and no spin unless the metal is a magnet, so electrons that pass to the oxide's cations are poorly described."], "work_of_adhesion_J_per_m2": 0.66, "work_to_part_J_per_m2": 0.66, "work_to_part_before_sides_relax_J_per_m2": 0.74, "work_to_part_by_PET_MAD_J_per_m2": 0.38, "contact_angle_degrees": 118, "metal_surface_energy_J_per_m2": 1.24, "ceramic_surface_energy_mean_of_both_faces_J_per_m2": 0.91, "first_layer_above_highest_ceramic_atom_angstrom": 2.26, "first_layer_to_nearest_ceramic_atom": {"Ag–O": {"least_angstrom": 2.32, "mean_angstrom": 2.83}, "Ag–Ti": {"least_angstrom": 3.32, "mean_angstrom": 3.57}}, "area_angstrom2": 58.0, "film_principal_strains": [0.0266, -0.0173], "angle_as_laid_between_film_shortest_in_plane_bond_and_face_shortest_repeat_degrees": 0.0, "k_mesh": [4, 4, 1], "electron_barrier_with_HSE06_edges_eV": 0.2, "ceramic_HSE06_gap_on_its_mesh_eV": 3.67, "barrier_range_over_the_middle_atoms_eV": 0.25, "barrier_definition": "The bulk's HSE06 conduction edge, lined up on the electrostatic potential at the slab's middle atoms, less the slab's r²SCAN+rVV10 Fermi level. The range is the span of those atoms' line-ups. That span is between single sites of a thin, relaxed slab, and isn't the mean's error. In 101 test designs the innermost atoms alone moved the mean by at most about 0.25 eV.", "bulk_HSE06_and_r2SCAN_edges_seconds_on_16_CPUs": 140, "structure_relaxed_by_PET_MAD": {"cell_angstrom": [[-6.766, -3.543, 0.0], [2.85, -7.086, 0.0], [0.0, 0.0, 29.717]], "elements": ["O", "O", "O", "Ti", "Ti", "Ti", "O", "O", "O", "O", "O", "O", "Ti", "Ti", "Ti", "O", "O", "O", "O", "O", "O", "Ti", "Ti", "Ti", "O", "O", "O", "O", "O", "O", "Ti", "Ti", "Ti", "O", "O", "O", "O", "O", "O", "Ti", "Ti", "Ti", "O", "O", "O", "O", "O", "O", "Ti", "Ti", "Ti", "O", "O", "O", "Ag", "Ag", "Ag", "Ag", "Ag", "Ag", "Ag", "Ag", "Ag", "Ag", "Ag", "Ag", "Ag", "Ag", "Ag", "Ag", "Ag", "Ag", "Ag", "Ag", "Ag", "Ag", "Ag", "Ag", "Ag", "Ag", "Ag", "Ag", "Ag", "Ag", "Ag", "Ag"], "positions_angstrom": [[-2.607, -5.076, 5.5], [-1.302, -1.533, 5.5], [-3.912, -8.618, 5.5], [-4.117, -4.518, 6.312], [0.039, -8.061, 6.312], [1.344, -4.518, 6.312], [-5.259, -6.11, 6.119], [-3.954, -2.567, 6.119], [0.202, -6.11, 6.119], [-5.957, -3.84, 6.902], [-1.802, -7.383, 6.902], [-0.496, -3.84, 6.902], [-0.19, -1.941, 6.95], [-2.801, -9.027, 6.95], [-1.495, -5.484, 6.95], [-3.273, -4.829, 7.853], [-1.968, -1.286, 7.853], [-4.579, -8.372, 7.853], [0.14, -2.063, 8.957], [-2.471, -9.149, 8.957], [-1.166, -5.606, 8.957], [-2.85, -4.986, 9.723], [-1.545, -1.443, 9.723], [-4.156, -8.528, 9.723], [-3.851, -6.629, 9.87], [-2.546, -3.086, 9.87], [1.61, -6.629, 9.87], [-4.601, -4.341, 10.415], [-0.446, -7.883, 10.41], [0.86, -4.339, 10.414], [-5.634, -5.972, 10.481], [-4.325, -2.43, 10.479], [-0.169, -5.974, 10.478], [-0.513, -1.824, 11.354], [-3.124, -8.911, 11.352], [-1.818, -5.366, 11.352], [-5.179, -6.14, 12.443], [-3.866, -2.595, 12.434], [0.289, -6.144, 12.43], [-0.156, -1.959, 13.322], [-2.774, -9.041, 13.312], [-1.473, -5.498, 13.31], [-6.615, -3.601, 13.404], [-2.469, -7.14, 13.399], [-1.156, -3.596, 13.403], [-3.177, -4.862, 14.143], [-1.863, -1.324, 14.168], [-4.483, -8.414, 14.149], [-4.296, -6.466, 13.948], [-2.988, -2.918, 13.942], [1.164, -6.467, 13.939], [0.939, -2.363, 14.833], [-1.669, -9.428, 14.811], [-0.374, -5.91, 14.803], [0.441, -3.522, 17.103], [-0.544, -6.182, 17.122], [-1.488, -1.314, 17.12], [-3.416, -6.636, 17.212], [-1.526, -8.849, 17.11], [-2.449, -3.979, 17.185], [-4.41, -9.286, 17.162], [-5.347, -4.423, 17.115], [0.081, -1.89, 19.485], [-0.877, -4.553, 19.491], [1.02, -6.765, 19.487], [-3.797, -4.986, 19.521], [-1.846, -7.216, 19.493], [-2.812, -2.328, 19.492], [-4.777, -7.648, 19.511], [-2.844, -9.865, 19.49], [-0.274, -0.252, 21.864], [-1.253, -2.909, 21.864], [0.662, -5.123, 21.864], [-4.146, -3.352, 21.864], [-2.232, -5.566, 21.864], [-0.317, -7.78, 21.864], [-5.125, -6.009, 21.864], [-3.211, -8.223, 21.864], [0.35, -3.499, 24.217], [-0.629, -6.156, 24.217], [-1.565, -1.285, 24.217], [-3.522, -6.599, 24.217], [-1.608, -8.814, 24.217], [-2.544, -3.942, 24.217], [-4.501, -9.256, 24.217], [-5.437, -4.385, 24.217]]}, "structure_relaxed_by_DFT": {"cell_angstrom": [[-6.766, -3.543, 0.0], [2.85, -7.086, 0.0], [0.0, 0.0, 29.717]], "elements": ["O", "O", "O", "Ti", "Ti", "Ti", "O", "O", "O", "O", "O", "O", "Ti", "Ti", "Ti", "O", "O", "O", "O", "O", "O", "Ti", "Ti", "Ti", "O", "O", "O", "O", "O", "O", "Ti", "Ti", "Ti", "O", "O", "O", "O", "O", "O", "Ti", "Ti", "Ti", "O", "O", "O", "O", "O", "O", "Ti", "Ti", "Ti", "O", "O", "O", "Ag", "Ag", "Ag", "Ag", "Ag", "Ag", "Ag", "Ag", "Ag", "Ag", "Ag", "Ag", "Ag", "Ag", "Ag", "Ag", "Ag", "Ag", "Ag", "Ag", "Ag", "Ag", "Ag", "Ag", "Ag", "Ag", "Ag", "Ag", "Ag", "Ag", "Ag", "Ag"], "positions_angstrom": [[-2.607, -5.076, 5.5], [-1.302, -1.533, 5.5], [-3.912, -8.618, 5.5], [-4.117, -4.518, 6.312], [0.039, -8.061, 6.312], [1.344, -4.518, 6.312], [-5.259, -6.11, 6.119], [-3.954, -2.567, 6.119], [0.202, -6.11, 6.119], [-5.957, -3.84, 6.902], [-1.802, -7.383, 6.902], [-0.496, -3.84, 6.902], [-0.19, -1.941, 6.95], [-2.801, -9.027, 6.95], [-1.495, -5.484, 6.95], [-3.273, -4.829, 7.853], [-1.968, -1.286, 7.853], [-4.579, -8.372, 7.853], [0.14, -2.063, 8.957], [-2.471, -9.149, 8.957], [-1.166, -5.606, 8.957], [-2.85, -4.986, 9.723], [-1.545, -1.443, 9.723], [-4.156, -8.528, 9.723], [-3.851, -6.629, 9.87], [-2.546, -3.086, 9.87], [1.61, -6.629, 9.87], [-4.603, -4.34, 10.423], [-0.448, -7.882, 10.417], [0.859, -4.339, 10.422], [-5.633, -5.971, 10.504], [-4.326, -2.43, 10.501], [-0.169, -5.973, 10.499], [-0.516, -1.821, 11.353], [-3.127, -8.906, 11.35], [-1.821, -5.363, 11.349], [-5.185, -6.136, 12.459], [-3.875, -2.589, 12.447], [0.279, -6.141, 12.442], [-0.167, -1.947, 13.318], [-2.785, -9.028, 13.309], [-1.484, -5.486, 13.305], [-6.634, -3.591, 13.409], [-2.489, -7.128, 13.41], [-1.175, -3.585, 13.409], [-3.186, -4.854, 14.15], [-1.87, -1.318, 14.182], [-4.491, -8.408, 14.159], [-4.311, -6.457, 13.981], [-3.003, -2.91, 13.969], [1.15, -6.459, 13.964], [0.921, -2.354, 14.841], [-1.686, -9.424, 14.814], [-0.387, -5.897, 14.805], [0.444, -3.527, 17.063], [-0.536, -6.188, 17.1], [-1.476, -1.319, 17.082], [-3.418, -6.637, 17.171], [-1.518, -8.85, 17.088], [-2.446, -3.982, 17.137], [-4.405, -9.29, 17.117], [-5.345, -4.423, 17.074], [0.086, -1.894, 19.422], [-0.88, -4.551, 19.429], [1.02, -6.767, 19.425], [-3.8, -4.987, 19.446], [-1.852, -7.217, 19.434], [-2.812, -2.332, 19.428], [-4.781, -7.649, 19.439], [-2.846, -9.87, 19.429], [-0.285, -0.246, 21.758], [-1.264, -2.904, 21.758], [0.651, -5.118, 21.758], [-4.157, -3.346, 21.758], [-2.243, -5.561, 21.758], [-0.328, -7.775, 21.758], [-5.136, -6.004, 21.758], [-3.222, -8.218, 21.758], [0.339, -3.494, 24.111], [-0.64, -6.151, 24.111], [-1.576, -1.28, 24.111], [-3.534, -6.594, 24.111], [-1.619, -8.808, 24.111], [-2.554, -3.937, 24.111], [-4.512, -9.251, 24.111], [-5.448, -4.38, 24.111]]}, "run_times": ["search of a film's placings with PET-MAD (86 atoms): 85 s on 16 vCPUs (AMD EPYC).", "r²SCAN+rVV10 relaxation of a slab, 5 runs (32 to 86 atoms): 51 to 140 s each on 16 vCPUs (AMD EPYC, Intel Xeon).", "r²SCAN+rVV10 levels of a slab (86 atoms): 89 s on 16 vCPUs (AMD EPYC)."]}